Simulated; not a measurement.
{"formula": "InSn2Sb3", "space_group": "I4/mmm", "property": "Mössbauer parameters", "of": {"nucleus": "121Sb"}, "method": {"name": "r²SCAN+rVV10", "program": "dft", "known_error": "In our tests its isomer shifts missed 16 measured ones by 0.5 mm/s on average, and its quadrupole couplings missed 83 measured ones of various elements, three of them Sb's, by 10% in the median."}, "notes": ["The parameters are for atoms at rest. Velocities are for the γ ray of 37.13 keV. The coupling is eQVzz, for the ground level's tabulated quadrupole moment Q of −543 mb (Stone, IAEA, INDC(NDS)-0833, 2021). A site's number counts its element's sites in the structure's order.", "The isomer shift is against InSb, from the density at the nucleus by a straight line that is fitted to the measured shifts of 16 sites. In our tests that line put InSb itself at +0.47 mm/s, and not at zero. How well it ranks similar crystals hasn't been tested.", "Spin–orbit coupling is left out, which can move the gradients at and beside In, Sn and Sb. In our tests it moved some heavy elements' by next to nothing, and Bi's in Bi₂Se₃ by over half."], "caution": "Some of these results are doubtful; see the notes after them.", "values": {"sites": {"Sb1": {"isomer_shift_mm_per_s": -1.26, "quadrupole_coupling_mm_per_s": -2.48, "Vzz_1e21_V_per_m2": 5.66, "asymmetry": 0, "Vzz_axis": "along c (towards a neighbouring Sn)"}, "Sb2": {"isomer_shift_mm_per_s": -1.3, "quadrupole_coupling_mm_per_s": 1.44, "Vzz_1e21_V_per_m2": -3.28, "asymmetry": 0, "Vzz_axis": "along c (along its bonds to In and Sn)"}}, "mean_isomer_shift_mm_per_s": -1.28}, "structure": {"cell": {"a": 4.308, "c": 18.235}, "sites": [["In", "2a", 0, 0, 0], ["Sn", "4e", 0, 0, 0.3327], ["Sb", "2b", 0, 0, 0.5], ["Sb", "4e", 0, 0, 0.1663]], "relaxed_in": "r²SCAN+rVV10", "starting_structure": "a calculated one from the Alexandria database"}, "ground_state": {"method": "r²SCAN+rVV10", "program": "dft", "energy_above_hull_meV_per_atom": 52, "magnetic_order": "none"}, "notes_on_the_results": {"notes": ["At Sb1, a coarser mesh of k-points changes the quadrupole coupling by 0.20 mm/s.", "At Sb2, a coarser mesh of k-points changes the quadrupole coupling by 0.14 mm/s.", "By Löwdin's projections, Sb1's valence shell holds 1.60 s and 3.36 p electrons, of which the p orbital along the axis of Vzz holds 1.08 electrons, and the two across it 1.14 each on average; Sb2's valence shell holds 1.64 s and 3.34 p electrons, of which the p orbital along the axis of Vzz holds 1.13 electrons, and the two across it 1.11 each on average. These counts move charge from anions to cations, so they compare only between sites with like neighbours, and to about 0.03 electron. In our tests an imbalance of under 0.2 electron followed the gradient poorly. In a few test crystals an s electron was worth about −19 mm/s of shift, and a p electron +1."]}, "run_times": {"this_property": ["r²SCAN+rVV10 single point with electric field gradients (6 atoms, 2,352 k-points): 10 s on 16 vCPUs (AMD EPYC).", "r²SCAN+rVV10 single point with electric field gradients (6 atoms, 1,125 k-points): 16 s on 4 vCPUs (AMD EPYC).", "r²SCAN+rVV10 single point (6 atoms, 512 k-points): 19 s on 4 vCPUs (AMD EPYC).", "Together these used 5.0 vCPU-minutes."]}}